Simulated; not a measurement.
{"material": "amorphous B₀.₈Y₀.₂O₁.₅ on GaN", "family": "amorphous insulators on GaN and silicon carbide", "design": {"channel": "GaN", "host": "B", "guest": "Y", "share": 0.2, "nitrogen": 0}, "what": "one periodic stack of amorphous B₀.₈Y₀.₂O₁.₅ and GaN(0001), with two interfaces", "formula": "Ga120Y10B40H18N120O84", "method": "Quenched from the melt with the learned potential PET-MAD, and partly relaxed in r²SCAN with the channel's inner planes held. The barriers use this stack's line-up, HSE06 edges for the channel, and dielectric-dependent PBE0 edges for the vibrating glass. The channel is two mirrored halves, whose backs are capped with hydrogen and face each other across a gap.", "check_against_measurements": {"summary": "Barriers for holes were compared with 18 photoemission values from three groups, mostly of simple oxides on GaN. A change of insulator within one group's values was 0.63 eV off, against 1.03 eV for predicting no change, but among the metal oxides alone it was hardly better than predicting no change. Barriers for electrons failed the same check (1.6 eV off, no better than no change), and oxynitrides, the interface's own dipole and the other properties are unchecked.", "properties": {"barrier for holes": {"bar": "missed, with an error in a change of 0.63 eV, where 0.5 was allowed and predicting no change gives 1.03", "least_change_taken_as_resolved": "0.65 eV"}}, "failed": {"barrier for electrons": "an error in a change of 1.63 eV, against a bar of 0.50 and 1.60 for predicting no change"}}, "known_limit": "Against 12 measured cases on GaN and SiC, ten of this method's conduction edges were within about 0.8 eV, as often high as low. MgO's was about 3 eV too low, and that of an oxide of Al and Ti 1.5 eV too high. So a change in the barrier for electrons between insulators was no better than predicting none.", "caveats": ["By our own rule, a cell is partly crystallised if its cations' strongest Bragg peak is over half a perfect crystal's. Glassy ones have 0.15 to 0.4 of it, and some lie between.", "The hybrid's gaps of these glasses can miss those of real films by about 2 eV either way. Silica's is 9.9 eV against a measured 8.9 (Afanas'ev and Stesmans, 2000), and MgO's barriers on GaN are 2.3 eV for holes and 0.1 for electrons, against a measured 1.2 and 2.8 (Supardan and colleagues, 2019)."], "quench_ps": 14.1, "partly_crystallised": false, "strongest_bragg_peak_of_the_cations": 0.222, "barriers_ev": {"electrons": 4.187, "holes": 1.091}, "r2scan_gap_at_one_k_point_ev": 1.932, "largest_force_left_ev_angstrom": 0.067, "structure_from_learned_potential": {"lattice_angstrom": [[9.567, 5.524, 0.0], [-9.567, 5.524, 0.0], [0.0, 0.0, 47.439]], "sites_fractional": [["Ga", 0.0014, 0.4973, 0.5924], ["Ga", 0.1608, 0.8287, 0.5912], ["Ga", 0.9987, 0.9986, 0.5905], ["Ga", 0.175, 0.3373, 0.592], ["Ga", 0.3349, 0.6587, 0.5904], ["Ga", 0.3356, 0.1671, 0.593], ["Ga", 0.5027, 0.5003, 0.5895], ["Ga", 0.6666, 0.8412, 0.5918], ["Ga", 0.4989, 0.9948, 0.5842], ["Ga", 0.6589, 0.3274, 0.5918], ["Ga", 0.8334, 0.6671, 0.5932], ["Ga", 0.8357, 0.1703, 0.5902], ["N", 0.1689, 0.6647, 0.5783], ["N", 0.3307, 0.9967, 0.5788], ["N", 0.1694, 0.1658, 0.5793], ["N", 0.3371, 0.4965, 0.5752], ["N", 0.4966, 0.8283, 0.5764], ["N", 0.4981, 0.3279, 0.5769], ["N", 0.6708, 0.6747, 0.5791], ["N", 0.8338, 0.0037, 0.5772], ["N", 0.6639, 0.1648, 0.5767], ["N", 0.8288, 0.4943, 0.58], ["N", 0.9973, 0.8316, 0.577], ["N", 0.006, 0.334, 0.5781], ["Ga", 0.1671, 0.6662, 0.5371], ["Ga", 0.3311, 0.9998, 0.5364], ["Ga", 0.1674, 0.1672, 0.5375], ["Ga", 0.3335, 0.499, 0.5356], ["Ga", 0.4996, 0.8308, 0.5355], ["Ga", 0.4996, 0.3321, 0.5364], ["Ga", 0.668, 0.6684, 0.5373], ["Ga", 0.8334, 0.0004, 0.5365], ["Ga", 0.6678, 0.1681, 0.5356], ["Ga", 0.8329, 0.4995, 0.5377], ["Ga", 0.9991, 0.833, 0.5366], ["Ga", 0.002, 0.3341, 0.537], ["N", 0.0, 0.5, 0.5232], ["N", 0.1667, 0.8333, 0.5232], ["N", 0.0, 0.0, 0.5232], ["N", 0.1667, 0.3333, 0.5232], ["N", 0.3333, 0.6667, 0.5232], ["N", 0.3333, 0.1667, 0.5232], ["N", 0.5, 0.5, 0.5232], ["N", 0.6667, 0.8333, 0.5232], ["N", 0.5, 0.0, 0.5232], ["N", 0.6667, 0.3333, 0.5232], ["N", 0.8333, 0.6667, 0.5232], ["N", 0.8333, 0.1667, 0.5232], ["Ga", 0.0, 0.5, 0.482], ["Ga", 0.1667, 0.8333, 0.482], ["Ga", 0.0, 0.0, 0.482], ["Ga", 0.1667, 0.3333, 0.482], ["Ga", 0.3333, 0.6667, 0.482], ["Ga", 0.3333, 0.1667, 0.482], ["Ga", 0.5, 0.5, 0.482], ["Ga", 0.6667, 0.8333, 0.482], ["Ga", 0.5, 0.0, 0.482], ["Ga", 0.6667, 0.3333, 0.482], ["Ga", 0.8333, 0.6667, 0.482], ["Ga", 0.8333, 0.1667, 0.482], ["N", 0.1667, 0.6667, 0.4685], ["N", 0.3333, 1.0, 0.4685], ["N", 0.1667, 0.1667, 0.4685], ["N", 0.3333, 0.5, 0.4685], ["N", 0.5, 0.8333, 0.4685], ["N", 0.5, 0.3333, 0.4685], ["N", 0.6667, 0.6667, 0.4685], ["N", 0.8333, 1.0, 0.4685], ["N", 0.6667, 0.1667, 0.4685], ["N", 0.8333, 0.5, 0.4685], ["N", 0.0, 0.8333, 0.4685], ["N", 1.0, 0.3333, 0.4685], ["Ga", 0.1667, 0.6667, 0.4272], ["Ga", 0.3333, 1.0, 0.4272], ["Ga", 0.1667, 0.1667, 0.4272], ["Ga", 0.3333, 0.5, 0.4272], ["Ga", 0.5, 0.8333, 0.4272], ["Ga", 0.5, 0.3333, 0.4272], ["Ga", 0.6667, 0.6667, 0.4272], ["Ga", 0.8333, 1.0, 0.4272], ["Ga", 0.6667, 0.1667, 0.4272], ["Ga", 0.8333, 0.5, 0.4272], ["Ga", 0.0, 0.8333, 0.4272], ["Ga", 1.0, 0.3333, 0.4272], ["N", 0.0, 0.5, 0.4137], ["N", 0.1667, 0.8333, 0.4137], ["N", 0.0, 0.0, 0.4137], ["N", 0.1667, 0.3333, 0.4137], ["N", 0.3333, 0.6667, 0.4137], ["N", 0.3333, 0.1667, 0.4137], ["N", 0.5, 0.5, 0.4137], ["N", 0.6667, 0.8333, 0.4137], ["N", 0.5, 0.0, 0.4137], ["N", 0.6667, 0.3333, 0.4137], ["N", 0.8333, 0.6667, 0.4137], ["N", 0.8333, 0.1667, 0.4137], ["Ga", 0.0, 0.5, 0.3725], ["Ga", 0.1667, 0.8333, 0.3725], ["Ga", 0.0, 0.0, 0.3725], ["Ga", 0.1667, 0.3333, 0.3725], ["Ga", 0.3333, 0.6667, 0.3725], ["Ga", 0.3333, 0.1667, 0.3725], ["Ga", 0.5, 0.5, 0.3725], ["Ga", 0.6667, 0.8333, 0.3725], ["Ga", 0.5, 0.0, 0.3725], ["Ga", 0.6667, 0.3333, 0.3725], ["Ga", 0.8333, 0.6667, 0.3725], ["Ga", 0.8333, 0.1667, 0.3725], ["N", 0.1667, 0.6667, 0.359], ["N", 0.3333, 1.0, 0.359], ["N", 0.1667, 0.1667, 0.359], ["N", 0.3333, 0.5, 0.359], ["N", 0.5, 0.8333, 0.359], ["N", 0.5, 0.3333, 0.359], ["N", 0.6667, 0.6667, 0.359], ["N", 0.8333, 1.0, 0.359], ["N", 0.6667, 0.1667, 0.359], ["N", 0.8333, 0.5, 0.359], ["N", 0.0, 0.8333, 0.359], ["N", 1.0, 0.3333, 0.359], ["H", 0.3333, 1.0, 0.3375], ["H", 0.1667, 0.1667, 0.3375], ["H", 0.3333, 0.5, 0.3375], ["H", 0.5, 0.8333, 0.3375], ["H", 0.6667, 0.6667, 0.3375], ["H", 0.6667, 0.1667, 0.3375], ["H", 0.8333, 0.5, 0.3375], ["H", 0.0, 0.8333, 0.3375], ["H", 1.0, 0.3333, 0.3375], ["Ga", 0.9969, 0.5007, 0.9992], ["Ga", 0.1695, 0.8326, 0.0014], ["Ga", 0.0074, 0.0082, 0.0016], ["Ga", 0.1618, 0.3304, 0.0004], ["Ga", 0.3309, 0.6676, 0.0007], ["Ga", 0.3327, 0.1635, 0.9991], ["Ga", 0.5002, 0.5013, 0.999], ["Ga", 0.6687, 0.8319, 0.0006], ["Ga", 0.4973, 0.0007, 0.9979], ["Ga", 0.6698, 0.3325, 0.9986], ["Ga", 0.8366, 0.6706, 0.9995], ["Ga", 0.8368, 0.1697, 0.0069], ["N", 0.1619, 0.6619, 0.0145], ["N", 0.3332, 0.9996, 0.0142], ["N", 0.1709, 0.1699, 0.0148], ["N", 0.3308, 0.4983, 0.0124], ["N", 0.5033, 0.8354, 0.0124], ["N", 0.5019, 0.3324, 0.0114], ["N", 0.6678, 0.666, 0.0136], ["N", 0.8344, 0.0006, 0.0139], ["N", 0.6669, 0.1659, 0.0138], ["N", 0.8319, 0.5028, 0.0128], ["N", 0.0029, 0.8368, 0.0136], ["N", 0.9995, 0.3387, 0.015], ["Ga", 0.1657, 0.6657, 0.055], ["Ga", 0.3333, 0.0001, 0.0547], ["Ga", 0.1678, 0.1671, 0.0552], ["Ga", 0.3332, 0.4998, 0.0542], ["Ga", 0.5005, 0.8343, 0.0542], ["Ga", 0.5001, 0.3329, 0.0537], ["Ga", 0.6669, 0.6659, 0.0546], ["Ga", 0.8334, 0.9987, 0.0557], ["Ga", 0.6647, 0.1664, 0.0551], ["Ga", 0.8334, 0.5005, 0.0542], ["Ga", 0.0006, 0.8332, 0.0547], ["Ga", 0.0016, 0.336, 0.0559], ["N", 0.0, 0.5, 0.0682], ["N", 0.1667, 0.8333, 0.0682], ["N", 0.0, 0.0, 0.0682], ["N", 0.1667, 0.3333, 0.0682], ["N", 0.3333, 0.6667, 0.0682], ["N", 0.3333, 0.1667, 0.0682], ["N", 0.5, 0.5, 0.0682], ["N", 0.6667, 0.8333, 0.0682], ["N", 0.5, 0.0, 0.0682], ["N", 0.6667, 0.3333, 0.0682], ["N", 0.8333, 0.6667, 0.0682], ["N", 0.8333, 0.1667, 0.0682], ["Ga", 0.0, 0.5, 0.1095], ["Ga", 0.1667, 0.8333, 0.1095], ["Ga", 0.0, 0.0, 0.1095], ["Ga", 0.1667, 0.3333, 0.1095], ["Ga", 0.3333, 0.6667, 0.1095], ["Ga", 0.3333, 0.1667, 0.1095], ["Ga", 0.5, 0.5, 0.1095], ["Ga", 0.6667, 0.8333, 0.1095], ["Ga", 0.5, 0.0, 0.1095], ["Ga", 0.6667, 0.3333, 0.1095], ["Ga", 0.8333, 0.6667, 0.1095], ["Ga", 0.8333, 0.1667, 0.1095], ["N", 0.1667, 0.6667, 0.123], ["N", 0.3333, 1.0, 0.123], ["N", 0.1667, 0.1667, 0.123], ["N", 0.3333, 0.5, 0.123], ["N", 0.5, 0.8333, 0.123], ["N", 0.5, 0.3333, 0.123], ["N", 0.6667, 0.6667, 0.123], ["N", 0.8333, 1.0, 0.123], ["N", 0.6667, 0.1667, 0.123], ["N", 0.8333, 0.5, 0.123], ["N", 0.0, 0.8333, 0.123], ["N", 1.0, 0.3333, 0.123], ["Ga", 0.1667, 0.6667, 0.1642], ["Ga", 0.3333, 1.0, 0.1642], ["Ga", 0.1667, 0.1667, 0.1642], ["Ga", 0.3333, 0.5, 0.1642], ["Ga", 0.5, 0.8333, 0.1642], ["Ga", 0.5, 0.3333, 0.1642], ["Ga", 0.6667, 0.6667, 0.1642], ["Ga", 0.8333, 1.0, 0.1642], ["Ga", 0.6667, 0.1667, 0.1642], ["Ga", 0.8333, 0.5, 0.1642], ["Ga", 0.0, 0.8333, 0.1642], ["Ga", 1.0, 0.3333, 0.1642], ["N", 0.0, 0.5, 0.1777], ["N", 0.1667, 0.8333, 0.1777], ["N", 0.0, 0.0, 0.1777], ["N", 0.1667, 0.3333, 0.1777], ["N", 0.3333, 0.6667, 0.1777], ["N", 0.3333, 0.1667, 0.1777], ["N", 0.5, 0.5, 0.1777], ["N", 0.6667, 0.8333, 0.1777], ["N", 0.5, 0.0, 0.1777], ["N", 0.6667, 0.3333, 0.1777], ["N", 0.8333, 0.6667, 0.1777], ["N", 0.8333, 0.1667, 0.1777], ["Ga", 0.0, 0.5, 0.219], ["Ga", 0.1667, 0.8333, 0.219], ["Ga", 0.0, 0.0, 0.219], ["Ga", 0.1667, 0.3333, 0.219], ["Ga", 0.3333, 0.6667, 0.219], ["Ga", 0.3333, 0.1667, 0.219], ["Ga", 0.5, 0.5, 0.219], ["Ga", 0.6667, 0.8333, 0.219], ["Ga", 0.5, 0.0, 0.219], ["Ga", 0.6667, 0.3333, 0.219], ["Ga", 0.8333, 0.6667, 0.219], ["Ga", 0.8333, 0.1667, 0.219], ["N", 0.1667, 0.6667, 0.2325], ["N", 0.3333, 1.0, 0.2325], ["N", 0.1667, 0.1667, 0.2325], ["N", 0.3333, 0.5, 0.2325], ["N", 0.5, 0.8333, 0.2325], ["N", 0.5, 0.3333, 0.2325], ["N", 0.6667, 0.6667, 0.2325], ["N", 0.8333, 1.0, 0.2325], ["N", 0.6667, 0.1667, 0.2325], ["N", 0.8333, 0.5, 0.2325], ["N", 0.0, 0.8333, 0.2325], ["N", 1.0, 0.3333, 0.2325], ["H", 0.3333, 1.0, 0.254], ["H", 0.1667, 0.1667, 0.254], ["H", 0.3333, 0.5, 0.254], ["H", 0.5, 0.8333, 0.254], ["H", 0.6667, 0.6667, 0.254], ["H", 0.6667, 0.1667, 0.254], ["H", 0.8333, 0.5, 0.254], ["H", 0.0, 0.8333, 0.254], ["H", 1.0, 0.3333, 0.254], ["O", 0.6658, 0.0762, 0.6609], ["B", 0.3592, 0.4431, 0.7529], ["B", 0.9636, 0.9102, 0.7001], ["O", 0.2316, 0.3629, 0.7586], ["O", 0.1687, 0.3763, 0.9263], ["O", 0.1559, 0.187, 0.8659], ["O", 0.2407, 0.3794, 0.6287], ["O", 0.4774, 0.0522, 0.8847], ["O", 0.8732, 0.6816, 0.6314], ["O", 0.5405, 0.6874, 0.9261], ["O", 0.5718, 0.5125, 0.8494], ["O", 0.1897, 0.692, 0.9234], ["O", 0.3943, 0.0017, 0.8394], ["O", 0.6626, 0.1772, 0.7913], ["O", 0.2727, 0.132, 0.9626], ["O", 0.7844, 0.3047, 0.7165], ["B", 0.3924, 0.2575, 0.7971], ["O", 0.2124, 0.8466, 0.8086], ["O", 0.1015, 0.4988, 0.8202], ["B", 0.9176, 0.9582, 0.6527], ["Y", 0.2616, 0.0619, 0.8709], ["O", 0.4323, 0.5054, 0.6605], ["O", 0.1294, 0.6078, 0.8651], ["B", 0.1922, 0.3191, 0.8612], ["O", 0.7101, 0.3193, 0.9611], ["B", 0.0673, 0.6847, 0.8755], ["B", 0.8888, 0.8626, 0.7688], ["O", 0.3598, 0.6909, 0.7806], ["O", 0.0647, 0.245, 0.9683], ["O", 0.2207, 0.6883, 0.7121], ["O", 0.3924, 0.6334, 0.6252], ["B", 0.3451, 0.9507, 0.8125], ["O", 0.2139, 0.8325, 0.7472], ["B", 0.1767, 0.0811, 0.7141], ["O", 0.9508, 0.8827, 0.671], ["O", 0.6358, 0.9378, 0.9287], ["B", 0.3415, 0.506, 0.6372], ["B", 0.459, 0.3381, 0.9059], ["O", 0.8901, 0.2455, 0.7735], ["O", 0.8812, 0.8736, 0.9233], ["B", 0.47, 0.171, 0.6464], ["O", 0.0198, 0.5041, 0.63], ["O", 0.5517, 0.8612, 0.8074], ["O", 0.7712, 0.0135, 0.733], ["B", 0.5531, 0.8302, 0.8352], ["O", 0.039, 0.0538, 0.7085], ["B", 0.2623, 0.6034, 0.6896], ["O", 0.4603, 0.1146, 0.6729], ["B", 0.4481, 0.419, 0.8598], ["O", 0.5652, 0.8594, 0.7574], ["Y", 0.6364, 0.0891, 0.713], ["O", 0.9591, 0.6096, 0.8938], ["B", 0.7842, 0.2684, 0.7765], ["O", 0.8193, 0.2251, 0.626], ["O", 0.4871, 0.521, 0.7474], ["O", 0.6482, 0.9183, 0.6253], ["O", 0.4869, 0.0356, 0.9618], ["B", 0.7, 0.8993, 0.7498], ["O", 0.1846, 0.4784, 0.7076], ["B", 0.0058, 0.7236, 0.641], ["O", 0.0168, 0.1318, 0.9242], ["O", 0.5392, 0.118, 0.7476], ["B", 0.8388, 0.3702, 0.9486], ["O", 0.2176, 0.0245, 0.9175], ["B", 0.2622, 0.8217, 0.7226], ["B", 0.9612, 0.0065, 0.9354], ["O", 0.7066, 0.8182, 0.9613], ["O", 0.4146, 0.021, 0.7886], ["O", 0.4998, 0.5091, 0.9611], ["B", 0.5433, 0.1093, 0.7756], ["Y", 0.6028, 0.114, 0.9256], ["O", 0.9197, 0.8032, 0.717], ["B", 0.8364, 0.8198, 0.9531], ["O", 0.196, 0.5899, 0.6638], ["O", 0.4969, 0.4708, 0.9121], ["O", 0.9279, 0.7691, 0.7765], ["O", 0.3586, 0.9308, 0.7047], ["B", 0.5991, 0.6287, 0.8325], ["O", 0.978, 0.0037, 0.6279], ["B", 0.4903, 0.7962, 0.7821], ["Y", 0.0504, 0.7907, 0.9235], ["B", 0.7128, 0.987, 0.6489], ["O", 0.4395, 0.3068, 0.8772], ["O", 0.6554, 0.6435, 0.8075], ["O", 0.1304, 0.8127, 0.629], ["Y", 0.1657, 0.9677, 0.7737], ["O", 0.3655, 0.1629, 0.6313], ["Y", 0.0618, 0.472, 0.9081], ["B", 0.5399, 0.4661, 0.6516], ["O", 0.8168, 0.9859, 0.6631], ["B", 0.1142, 0.4968, 0.8474], ["O", 0.4089, 0.6702, 0.6894], ["O", 0.9653, 0.4714, 0.96], ["B", 0.7805, 0.3984, 0.7345], ["O", 0.7823, 0.3855, 0.7643], ["O", 0.5447, 0.9155, 0.8558], ["O", 0.7634, 0.5083, 0.7269], ["B", 0.4788, 0.989, 0.8604], ["O", 0.4375, 0.2322, 0.9244], ["O", 0.1246, 0.8264, 0.875], ["B", 0.233, 0.7263, 0.9504], ["O", 0.9593, 0.9652, 0.9637], ["O", 0.3285, 0.419, 0.8535], ["O", 0.0705, 0.5165, 0.7482], ["B", 0.4985, 0.6296, 0.6802], ["B", 0.0769, 0.5776, 0.6536], ["O", 0.5083, 0.3537, 0.789], ["O", 0.7523, 0.8148, 0.7594], ["B", 0.6198, 0.8178, 0.9368], ["B", 0.0908, 0.2581, 0.94], ["O", 0.2365, 0.0517, 0.6914], ["Y", 0.791, 0.622, 0.6871], ["O", 0.8391, 0.311, 0.9233], ["O", 0.9811, 0.0039, 0.771], ["O", 0.6043, 0.4321, 0.6703], ["B", 0.3069, 0.126, 0.9359], ["O", 0.2769, 0.1557, 0.8056], ["O", 0.2308, 0.1218, 0.7393], ["O", 0.6059, 0.2234, 0.6328], ["O", 0.8542, 0.7077, 0.9602], ["O", 0.3164, 0.6871, 0.9632], ["B", 0.147, 0.5497, 0.7257], ["B", 0.7019, 0.1798, 0.6406], ["Y", 0.6879, 0.5635, 0.7694], ["Y", 0.0104, 0.1885, 0.7483], ["O", 0.1713, 0.7989, 0.9632], ["O", 0.567, 0.7229, 0.8451], ["O", 0.6323, 0.6852, 0.6852], ["O", 0.0116, 0.6506, 0.6655], ["B", 0.5115, 0.5565, 0.9347], ["B", 0.3462, 0.0314, 0.6899], ["O", 0.1071, 0.3849, 0.864], ["Y", 0.1532, 0.6415, 0.7854], ["O", 0.566, 0.4785, 0.6236]]}, "structure_after_r2scan": {"lattice_angstrom": [[9.567, 5.524, 0.0], [-9.567, 5.524, 0.0], [0.0, 0.0, 47.439]], "sites_fractional": [["Ga", 0.0019, 0.499, 0.5931], ["Ga", 0.16, 0.8296, 0.5917], ["Ga", 0.9995, 0.001, 0.5911], ["Ga", 0.1749, 0.3386, 0.5928], ["Ga", 0.334, 0.6607, 0.5906], ["Ga", 0.3353, 0.1677, 0.5934], ["Ga", 0.5022, 0.5006, 0.59], ["Ga", 0.6671, 0.8417, 0.5924], ["Ga", 0.4983, 0.9964, 0.5846], ["Ga", 0.6597, 0.3281, 0.5919], ["Ga", 0.8333, 0.6693, 0.5937], ["Ga", 0.8353, 0.1715, 0.5907], ["N", 0.1681, 0.6661, 0.5783], ["N", 0.3299, 0.9973, 0.5788], ["N", 0.1702, 0.1682, 0.5793], ["N", 0.3373, 0.4984, 0.5757], ["N", 0.4977, 0.8303, 0.5768], ["N", 0.4987, 0.3289, 0.5772], ["N", 0.6701, 0.6746, 0.5793], ["N", 0.8339, 0.0049, 0.5776], ["N", 0.664, 0.1659, 0.5768], ["N", 0.8297, 0.4967, 0.5803], ["N", 0.9972, 0.8338, 0.5773], ["N", 0.0055, 0.3353, 0.5786], ["Ga", 0.1669, 0.6664, 0.5373], ["Ga", 0.3308, 0.9998, 0.5367], ["Ga", 0.1675, 0.1677, 0.5377], ["Ga", 0.3335, 0.4991, 0.536], ["Ga", 0.4997, 0.831, 0.5358], ["Ga", 0.4996, 0.3323, 0.5366], ["Ga", 0.668, 0.6684, 0.5376], ["Ga", 0.8335, 0.0005, 0.5368], ["Ga", 0.6678, 0.1682, 0.5357], ["Ga", 0.833, 0.4999, 0.5379], ["Ga", 0.999, 0.8333, 0.5369], ["Ga", 0.002, 0.3344, 0.5374], ["N", 0.0, 0.5, 0.5232], ["N", 0.1667, 0.8333, 0.5232], ["N", 0.0, 0.0, 0.5232], ["N", 0.1667, 0.3333, 0.5232], ["N", 0.3333, 0.6667, 0.5232], ["N", 0.3333, 0.1667, 0.5232], ["N", 0.5, 0.5, 0.5232], ["N", 0.6667, 0.8333, 0.5232], ["N", 0.5, 0.0, 0.5232], ["N", 0.6667, 0.3333, 0.5232], ["N", 0.8333, 0.6667, 0.5232], ["N", 0.8333, 0.1667, 0.5232], ["Ga", 0.0, 0.5, 0.482], ["Ga", 0.1667, 0.8333, 0.482], ["Ga", 0.0, 0.0, 0.482], ["Ga", 0.1667, 0.3333, 0.482], ["Ga", 0.3333, 0.6667, 0.482], ["Ga", 0.3333, 0.1667, 0.482], ["Ga", 0.5, 0.5, 0.482], ["Ga", 0.6667, 0.8333, 0.482], ["Ga", 0.5, 0.0, 0.482], ["Ga", 0.6667, 0.3333, 0.482], ["Ga", 0.8333, 0.6667, 0.482], ["Ga", 0.8333, 0.1667, 0.482], ["N", 0.1667, 0.6667, 0.4685], ["N", 0.3333, 1.0, 0.4685], ["N", 0.1667, 0.1667, 0.4685], ["N", 0.3333, 0.5, 0.4685], ["N", 0.5, 0.8333, 0.4685], ["N", 0.5, 0.3333, 0.4685], ["N", 0.6667, 0.6667, 0.4685], ["N", 0.8333, 1.0, 0.4685], ["N", 0.6667, 0.1667, 0.4685], ["N", 0.8333, 0.5, 0.4685], ["N", 0.0, 0.8333, 0.4685], ["N", 1.0, 0.3333, 0.4685], ["Ga", 0.1667, 0.6667, 0.4272], ["Ga", 0.3333, 1.0, 0.4272], ["Ga", 0.1667, 0.1667, 0.4272], ["Ga", 0.3333, 0.5, 0.4272], ["Ga", 0.5, 0.8333, 0.4272], ["Ga", 0.5, 0.3333, 0.4272], ["Ga", 0.6667, 0.6667, 0.4272], ["Ga", 0.8333, 1.0, 0.4272], ["Ga", 0.6667, 0.1667, 0.4272], ["Ga", 0.8333, 0.5, 0.4272], ["Ga", 0.0, 0.8333, 0.4272], ["Ga", 1.0, 0.3333, 0.4272], ["N", 0.0, 0.5, 0.4137], ["N", 0.1667, 0.8333, 0.4137], ["N", 0.0, 0.0, 0.4137], ["N", 0.1667, 0.3333, 0.4137], ["N", 0.3333, 0.6667, 0.4137], ["N", 0.3333, 0.1667, 0.4137], ["N", 0.5, 0.5, 0.4137], ["N", 0.6667, 0.8333, 0.4137], ["N", 0.5, 0.0, 0.4137], ["N", 0.6667, 0.3333, 0.4137], ["N", 0.8333, 0.6667, 0.4137], ["N", 0.8333, 0.1667, 0.4137], ["Ga", 0.0, 0.5, 0.3725], ["Ga", 0.1667, 0.8333, 0.3725], ["Ga", 0.0, 0.0, 0.3725], ["Ga", 0.1667, 0.3333, 0.3725], ["Ga", 0.3333, 0.6667, 0.3725], ["Ga", 0.3333, 0.1667, 0.3725], ["Ga", 0.5, 0.5, 0.3725], ["Ga", 0.6667, 0.8333, 0.3725], ["Ga", 0.5, 0.0, 0.3725], ["Ga", 0.6667, 0.3333, 0.3725], ["Ga", 0.8333, 0.6667, 0.3725], ["Ga", 0.8333, 0.1667, 0.3725], ["N", 0.1667, 0.6667, 0.359], ["N", 0.3333, 1.0, 0.359], ["N", 0.1667, 0.1667, 0.359], ["N", 0.3333, 0.5, 0.359], ["N", 0.5, 0.8333, 0.359], ["N", 0.5, 0.3333, 0.359], ["N", 0.6667, 0.6667, 0.359], ["N", 0.8333, 1.0, 0.359], ["N", 0.6667, 0.1667, 0.359], ["N", 0.8333, 0.5, 0.359], ["N", 0.0, 0.8333, 0.359], ["N", 1.0, 0.3333, 0.359], ["H", 0.3333, 1.0, 0.3375], ["H", 0.1667, 0.1667, 0.3375], ["H", 0.3333, 0.5, 0.3375], ["H", 0.5, 0.8333, 0.3375], ["H", 0.6667, 0.6667, 0.3375], ["H", 0.6667, 0.1667, 0.3375], ["H", 0.8333, 0.5, 0.3375], ["H", 0.0, 0.8333, 0.3375], ["H", 1.0, 0.3333, 0.3375], ["Ga", 0.9959, 0.5005, 0.9989], ["Ga", 0.1693, 0.8331, 0.0009], ["Ga", 0.0075, 0.0081, 0.0013], ["Ga", 0.1611, 0.3305, 0.0003], ["Ga", 0.3298, 0.6674, 0.0002], ["Ga", 0.3312, 0.1622, 0.9988], ["Ga", 0.499, 0.5013, 0.9988], ["Ga", 0.6677, 0.8317, 0.0006], ["Ga", 0.4972, 0.0012, 0.9977], ["Ga", 0.669, 0.3325, 0.9987], ["Ga", 0.8358, 0.6706, 0.9994], ["Ga", 0.8373, 0.1697, 0.0062], ["N", 0.1613, 0.6622, 0.0144], ["N", 0.3332, 0.9994, 0.0142], ["N", 0.1705, 0.1701, 0.0147], ["N", 0.3301, 0.4986, 0.0124], ["N", 0.5023, 0.8349, 0.0123], ["N", 0.5005, 0.3321, 0.0113], ["N", 0.6671, 0.6659, 0.0136], ["N", 0.8343, 0.0003, 0.0138], ["N", 0.6674, 0.166, 0.0137], ["N", 0.8316, 0.5031, 0.0128], ["N", 0.0027, 0.8369, 0.0134], ["N", 0.9993, 0.3391, 0.015], ["Ga", 0.1655, 0.6657, 0.0548], ["Ga", 0.3332, 0.0001, 0.0546], ["Ga", 0.1678, 0.1672, 0.055], ["Ga", 0.3329, 0.4999, 0.0541], ["Ga", 0.5002, 0.8342, 0.054], ["Ga", 0.4997, 0.3327, 0.0535], ["Ga", 0.6668, 0.6659, 0.0545], ["Ga", 0.8333, 0.9988, 0.0555], ["Ga", 0.6649, 0.1662, 0.0549], ["Ga", 0.8334, 0.5007, 0.0541], ["Ga", 0.0007, 0.8333, 0.0545], ["Ga", 0.0014, 0.336, 0.0557], ["N", 0.0, 0.5, 0.0682], ["N", 0.1667, 0.8333, 0.0682], ["N", 0.0, 0.0, 0.0682], ["N", 0.1667, 0.3333, 0.0682], ["N", 0.3333, 0.6667, 0.0682], ["N", 0.3333, 0.1667, 0.0682], ["N", 0.5, 0.5, 0.0682], ["N", 0.6667, 0.8333, 0.0682], ["N", 0.5, 0.0, 0.0682], ["N", 0.6667, 0.3333, 0.0682], ["N", 0.8333, 0.6667, 0.0682], ["N", 0.8333, 0.1667, 0.0682], ["Ga", 0.0, 0.5, 0.1095], ["Ga", 0.1667, 0.8333, 0.1095], ["Ga", 0.0, 0.0, 0.1095], ["Ga", 0.1667, 0.3333, 0.1095], ["Ga", 0.3333, 0.6667, 0.1095], ["Ga", 0.3333, 0.1667, 0.1095], ["Ga", 0.5, 0.5, 0.1095], ["Ga", 0.6667, 0.8333, 0.1095], ["Ga", 0.5, 0.0, 0.1095], ["Ga", 0.6667, 0.3333, 0.1095], ["Ga", 0.8333, 0.6667, 0.1095], ["Ga", 0.8333, 0.1667, 0.1095], ["N", 0.1667, 0.6667, 0.123], ["N", 0.3333, 1.0, 0.123], ["N", 0.1667, 0.1667, 0.123], ["N", 0.3333, 0.5, 0.123], ["N", 0.5, 0.8333, 0.123], ["N", 0.5, 0.3333, 0.123], ["N", 0.6667, 0.6667, 0.123], ["N", 0.8333, 1.0, 0.123], ["N", 0.6667, 0.1667, 0.123], ["N", 0.8333, 0.5, 0.123], ["N", 0.0, 0.8333, 0.123], ["N", 1.0, 0.3333, 0.123], ["Ga", 0.1667, 0.6667, 0.1642], ["Ga", 0.3333, 1.0, 0.1642], ["Ga", 0.1667, 0.1667, 0.1642], ["Ga", 0.3333, 0.5, 0.1642], ["Ga", 0.5, 0.8333, 0.1642], ["Ga", 0.5, 0.3333, 0.1642], ["Ga", 0.6667, 0.6667, 0.1642], ["Ga", 0.8333, 1.0, 0.1642], ["Ga", 0.6667, 0.1667, 0.1642], ["Ga", 0.8333, 0.5, 0.1642], ["Ga", 0.0, 0.8333, 0.1642], ["Ga", 1.0, 0.3333, 0.1642], ["N", 0.0, 0.5, 0.1777], ["N", 0.1667, 0.8333, 0.1777], ["N", 0.0, 0.0, 0.1777], ["N", 0.1667, 0.3333, 0.1777], ["N", 0.3333, 0.6667, 0.1777], ["N", 0.3333, 0.1667, 0.1777], ["N", 0.5, 0.5, 0.1777], ["N", 0.6667, 0.8333, 0.1777], ["N", 0.5, 0.0, 0.1777], ["N", 0.6667, 0.3333, 0.1777], ["N", 0.8333, 0.6667, 0.1777], ["N", 0.8333, 0.1667, 0.1777], ["Ga", 0.0, 0.5, 0.219], ["Ga", 0.1667, 0.8333, 0.219], ["Ga", 0.0, 0.0, 0.219], ["Ga", 0.1667, 0.3333, 0.219], ["Ga", 0.3333, 0.6667, 0.219], ["Ga", 0.3333, 0.1667, 0.219], ["Ga", 0.5, 0.5, 0.219], ["Ga", 0.6667, 0.8333, 0.219], ["Ga", 0.5, 0.0, 0.219], ["Ga", 0.6667, 0.3333, 0.219], ["Ga", 0.8333, 0.6667, 0.219], ["Ga", 0.8333, 0.1667, 0.219], ["N", 0.1667, 0.6667, 0.2325], ["N", 0.3333, 1.0, 0.2325], ["N", 0.1667, 0.1667, 0.2325], ["N", 0.3333, 0.5, 0.2325], ["N", 0.5, 0.8333, 0.2325], ["N", 0.5, 0.3333, 0.2325], ["N", 0.6667, 0.6667, 0.2325], ["N", 0.8333, 1.0, 0.2325], ["N", 0.6667, 0.1667, 0.2325], ["N", 0.8333, 0.5, 0.2325], ["N", 0.0, 0.8333, 0.2325], ["N", 1.0, 0.3333, 0.2325], ["H", 0.3333, 1.0, 0.254], ["H", 0.1667, 0.1667, 0.254], ["H", 0.3333, 0.5, 0.254], ["H", 0.5, 0.8333, 0.254], ["H", 0.6667, 0.6667, 0.254], ["H", 0.6667, 0.1667, 0.254], ["H", 0.8333, 0.5, 0.254], ["H", 0.0, 0.8333, 0.254], ["H", 1.0, 0.3333, 0.254], ["O", 0.6591, 0.0694, 0.6613], ["B", 0.3273, 0.4362, 0.7581], ["B", 0.9635, 0.9233, 0.7017], ["O", 0.1995, 0.3594, 0.7642], ["O", 0.1617, 0.3749, 0.9256], ["O", 0.1261, 0.1763, 0.8652], ["O", 0.2367, 0.3838, 0.6294], ["O", 0.4663, 0.0495, 0.8849], ["O", 0.8694, 0.69, 0.632], ["O", 0.54, 0.6883, 0.9258], ["O", 0.5465, 0.5, 0.8518], ["O", 0.1872, 0.6924, 0.9227], ["O", 0.3735, 0.9874, 0.8404], ["O", 0.6343, 0.1701, 0.7929], ["O", 0.2619, 0.1161, 0.9631], ["O", 0.7617, 0.3008, 0.7183], ["B", 0.3661, 0.2401, 0.8029], ["O", 0.1878, 0.8352, 0.81], ["O", 0.0651, 0.4835, 0.82], ["B", 0.9317, 0.9753, 0.6537], ["Y", 0.2366, 0.0557, 0.8687], ["O", 0.4277, 0.5155, 0.6614], ["O", 0.1018, 0.5982, 0.8646], ["B", 0.1649, 0.3092, 0.8612], ["O", 0.7059, 0.3192, 0.9613], ["B", 0.0455, 0.6781, 0.876], ["B", 0.8612, 0.8469, 0.7708], ["O", 0.3311, 0.6849, 0.7819], ["O", 0.0636, 0.2458, 0.9683], ["O", 0.2113, 0.691, 0.7137], ["O", 0.3814, 0.6385, 0.6263], ["B", 0.3218, 0.9384, 0.8135], ["O", 0.1852, 0.8308, 0.7474], ["B", 0.1717, 0.0992, 0.719], ["O", 0.9667, 0.9032, 0.6725], ["O", 0.6374, 0.9396, 0.9284], ["B", 0.3345, 0.5116, 0.6381], ["B", 0.443, 0.3326, 0.9069], ["O", 0.8617, 0.2394, 0.7749], ["O", 0.8761, 0.8728, 0.9234], ["B", 0.4639, 0.1686, 0.6473], ["O", 0.0172, 0.5072, 0.6307], ["O", 0.5294, 0.847, 0.8083], ["O", 0.7504, 0.0037, 0.7355], ["B", 0.534, 0.82, 0.8363], ["O", 0.0335, 0.0651, 0.7115], ["B", 0.2583, 0.6092, 0.6917], ["O", 0.4521, 0.1168, 0.6743], ["B", 0.4203, 0.4082, 0.8613], ["O", 0.5402, 0.846, 0.7585], ["Y", 0.6224, 0.0845, 0.7141], ["O", 0.9453, 0.6066, 0.8961], ["B", 0.7557, 0.2616, 0.7782], ["O", 0.8119, 0.2203, 0.6265], ["O", 0.4556, 0.5099, 0.7524], ["O", 0.6536, 0.9107, 0.627], ["O", 0.4851, 0.032, 0.9614], ["B", 0.6754, 0.886, 0.7514], ["O", 0.1877, 0.4856, 0.7101], ["B", 0.0007, 0.7255, 0.6415], ["O", 0.0094, 0.1308, 0.9244], ["O", 0.5189, 0.105, 0.7485], ["B", 0.8338, 0.3685, 0.9486], ["O", 0.2095, 0.0252, 0.9165], ["B", 0.2399, 0.8228, 0.7233], ["B", 0.9562, 0.0055, 0.9354], ["O", 0.7043, 0.8184, 0.9614], ["O", 0.3885, 0.0086, 0.7894], ["O", 0.4923, 0.5099, 0.9612], ["B", 0.5178, 0.0978, 0.7766], ["Y", 0.5973, 0.1109, 0.9246], ["O", 0.9129, 0.8142, 0.7182], ["B", 0.8335, 0.8193, 0.953], ["O", 0.1868, 0.5879, 0.6661], ["O", 0.4891, 0.4682, 0.9122], ["O", 0.9034, 0.7549, 0.7777], ["O", 0.331, 0.9312, 0.7049], ["B", 0.5804, 0.6177, 0.8348], ["O", 0.9909, 0.0168, 0.6286], ["B", 0.4645, 0.7851, 0.7831], ["Y", 0.0465, 0.7913, 0.9238], ["B", 0.717, 0.9875, 0.6499], ["O", 0.4078, 0.2947, 0.8789], ["O", 0.6444, 0.6321, 0.8106], ["O", 0.1262, 0.8109, 0.6293], ["Y", 0.1356, 0.9538, 0.7763], ["O", 0.3603, 0.1595, 0.6317], ["Y", 0.0534, 0.4714, 0.908], ["B", 0.5324, 0.4727, 0.6529], ["O", 0.8298, 0.003, 0.6636], ["B", 0.084, 0.4855, 0.8471], ["O", 0.4056, 0.6808, 0.6905], ["O", 0.9613, 0.4699, 0.9598], ["B", 0.7591, 0.3959, 0.7361], ["O", 0.7544, 0.3797, 0.7661], ["O", 0.5288, 0.9077, 0.8566], ["O", 0.7461, 0.5088, 0.7286], ["B", 0.4626, 0.9814, 0.8611], ["O", 0.4283, 0.2328, 0.9262], ["O", 0.1036, 0.8199, 0.8749], ["B", 0.2302, 0.7246, 0.9499], ["O", 0.958, 0.964, 0.9635], ["O", 0.3026, 0.4097, 0.8541], ["O", 0.0492, 0.5132, 0.7475], ["B", 0.4948, 0.6409, 0.6807], ["B", 0.0717, 0.5793, 0.6547], ["O", 0.4764, 0.3376, 0.793], ["O", 0.7258, 0.7991, 0.7607], ["B", 0.619, 0.8185, 0.9365], ["B", 0.0854, 0.2575, 0.9398], ["O", 0.2519, 0.097, 0.6969], ["Y", 0.7845, 0.629, 0.6894], ["O", 0.8334, 0.3088, 0.9233], ["O", 0.9506, 0.9887, 0.7745], ["O", 0.5992, 0.4429, 0.6719], ["B", 0.2977, 0.1204, 0.9358], ["O", 0.2556, 0.1363, 0.8131], ["O", 0.2094, 0.1263, 0.7457], ["O", 0.5998, 0.2196, 0.634], ["O", 0.8516, 0.7073, 0.9603], ["O", 0.312, 0.6832, 0.9628], ["B", 0.1374, 0.5508, 0.7268], ["B", 0.6949, 0.1744, 0.6413], ["Y", 0.6573, 0.5462, 0.7719], ["Y", 0.9853, 0.1763, 0.7527], ["O", 0.1691, 0.7975, 0.9629], ["O", 0.5464, 0.7119, 0.8464], ["O", 0.63, 0.6986, 0.685], ["O", 0.0035, 0.6514, 0.666], ["B", 0.507, 0.5563, 0.9346], ["B", 0.3375, 0.0464, 0.6924], ["O", 0.0817, 0.3767, 0.864], ["Y", 0.1229, 0.6304, 0.786], ["O", 0.5546, 0.477, 0.6248]]}, "definitions": "The barrier for holes is the channel's valence edge less the insulator's, and that for electrons is the insulator's conduction edge less the channel's. By our own rule, the glass's valence edge passes over one filled level for every 20 anions, which in oxides usually puts it 0.2 to 0.7 eV under the highest, and with nitrogen can put it further. Its conduction edge passes over up to as many empty levels that are spread over fewer than ten atoms.", "run_times": ["r²SCAN and HSE06 on the channel's crystal (4 atoms): 11 s on 16 vCPUs (Intel Xeon).", "melt, quench and vibrations of the glass with PET-MAD, 6 runs (125 atoms): 1,165 to 4,901 s each on 4 vCPUs (AMD EPYC, Intel Xeon).", "r²SCAN relaxation of the glass in the DFT code, 6 runs (125 atoms): 415 to 744 s each on 16 vCPUs (AMD EPYC, Intel Xeon).", "levels of the glass in the DFT code, once with HSE06 and twice with dielectric-dependent PBE0, 6 runs (125 atoms): 225 to 675 s each on 16 vCPUs (AMD EPYC, Intel Xeon).", "melt and quench of the insulator on the channel with PET-MAD, 10 runs (302 atoms): 1,506 to 2,390 s each on 16 vCPUs (AMD EPYC).", "r²SCAN relaxation of the stack in the DFT code, 10 runs (392 atoms): 441 to 1,393 s each on 16 vCPUs (AMD EPYC, Intel Xeon)."]}